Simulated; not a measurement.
{"formula": "Si", "space_group": "Fd-3m", "property": "sound speeds, the Debye temperature, and rough estimates of the thermal conductivity", "method": {"name": "Christoffel's equation for sound, starting from the crystal as relaxed in vdW-DF3-opt2", "program": "VASP 6.6.1", "run_in": "vdW-DF3-opt2", "by_quantity": ["Debye temperature, longitudinal speed of sound, transverse speed of sound: vdW-DF3-opt2, from the elastic constants"], "in_general": "The elastic constants, from strained cells in the ground state's own method, give the speeds and the Debye temperature. Cahill's model gives the conductivity of a glass, and Slack's formula a rough one for the crystal, with no scattering calculated and the anharmonicity guessed from Poisson's ratio. In our test on 51 measured crystals, with r²SCAN's elastic constants, Slack's was typically off by a factor of 2.6, either way. The ground state's own program gives the stresses. Our own scripts fit the elastic constants to them, and apply the published formulas."}, "values": {"longitudinal_sound_speed_of_a_polycrystal_in_km/s": 8.7, "shear_sound_speed_of_a_polycrystal_in_km/s": 5.2, "Debye_mean_of_the_sound_speeds_in_km/s": 5.73, "highest_sound_speed_in_any_direction_in_km/s": 9.11, "lowest_sound_speed_in_any_direction_in_km/s": 4.53, "acoustic_impedance_of_a_polycrystal_in_MRayl": 20.0, "Debye_temperature_from_the_elastic_constants_in_K": 626, "least_lattice_thermal_conductivity_at_300_K_by_Cahill's_model_in_W/(m_K)": 1.12, "lattice_thermal_conductivity_at_300_K_by_Slack's_formula_in_W/(m_K)": 68.3}, "structure": {"origin_choice": 2, "cell": {"a": 5.451}, "sites": [["Si", "8a", 0.125, 0.125, 0.125]], "relaxed_in": "vdW-DF3-opt2", "starting_structure": "a measured one from the Crystallography Open Database"}, "notes_on_the_results": {"notes": ["Sound, from the elastic constants by VASP's vdW-DF3-opt2: in a polycrystal 8.70 km/s lengthwise and 5.20 in shear, from a bulk modulus of 91.0 GPa, a shear modulus of 62.3 GPa and a density of 2.30 g/cm³. Its acoustic impedance is 20.0 MRayl.", "The three waves' speeds in km/s are 8.18, 5.71 and 5.71 along a. Over all directions they range from 4.53 to 9.11.", "Debye temperature: 626 K, from a mean speed of 5.73 km/s, which is over the single crystal's directions and weights the slowest waves most.", "Cahill's model gives 1.12 W/(m K) at 300 K for the conductivity that its lattice would have as a glass, which is roughly the least that it could have.", "Slack's formula gives 68 W/(m K) at 300 K, for 2 atoms in the primitive cell and a Grüneisen parameter of 1.37, which is only guessed from Poisson's ratio, 0.22. No scattering of phonons was calculated."]}, "run_times": {"this_calculation": ["The learned potential PET-OMat, finite-difference Hessian to precondition DFT's relaxation, 2 runs (2 atoms): 8 to 9 s each on 4 vCPUs (AMD EPYC).", "VASP, vdW-DF3-opt2 relaxation in a fixed cell for the elastic constants, 2 runs (2 atoms, 11×11×11 k-mesh): 28 s (2 steps) and 40 s (3 steps) on 16 vCPUs (AMD EPYC).", "Together these used 19 vCPU-minutes."]}}